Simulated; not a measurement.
{"formula": "LaIr2Si2", "space_group": "I4/mmm", "property": "optical response and colour of a metal", "method": {"name": "r²SCAN", "program": "dft", "known_error": "In our tests on 21 metals, its reflectance near 633 nm missed the measured one by 4 percentage points in the median, but by 19 to 28 in copper, TiN and AuAl₂, and in an earlier test by 38 in VN."}, "notes": ["The spectrum is that of independent particles, without local fields or spin–orbit coupling. The free electrons' damping isn't calculated, but taken as 0.1 eV. The transitions between bands are smeared by 0.1 eV, and their lifetimes, which would smooth peaks and dips, are left out.", "A reflectance is a flat surface's at normal incidence, and the colour is that of its mirror reflection in daylight. They and ε are means over polarisations. The film is free-standing and has that mean ε, and the sunlight is AM1.5G. The sphere is far smaller than the wavelength, and a value for a range is a mean over photon energy.", "r²SCAN misplaces the f levels of La, so the transitions from or to them are unreliable.", "The lowest plasmon is taken as the first energy at which ε₁ rises through zero with an ε₂ under 2, or under 5 if that zero is sharp. The strongest peak of energy loss can lie far higher. Over 8 eV ε₁ often grazes zero, so the plasmon can be many eV wide, and another zero could have counted. Its energy hasn't been tested against measurement."], "values": {"unscreened_plasma_energy_of_free_electrons_eV": 4.11, "least_unscreened_plasma_energy_over_polarisations_eV": 3.32, "polarisation_of_plasmon_and_onset": "along c", "lowest_plasmon_eV": 15.22, "interband_onset_eV": null, "reflectance_percent": {"450 nm": 42, "550 nm": 41, "633 nm": 42, "650 nm": 42}, "permittivity_at_633_nm": {"ε1": 7.0, "ε2": 14}, "interband_ε2": {"0.5 eV": 17, "0.75 eV": 22, "1 eV": 24, "1.25 eV": 18, "1.5 eV": 14, "2 eV": 14, "3 eV": 13, "5 eV": 10}, "colour_CIELAB": {"L*": 71, "a*": 0, "b*": 0, "C*": 0}, "sunlight_absorbed_by_an_opaque_piece_percent": 51, "daylight_through_a_10_nm_film_percent": 31, "width_of_hyperbolic_range_eV": 0.0, "absorption_of_a_small_sphere_in_water_um2_per_um3": {"400 to 700 nm": 14, "700 to 1350 nm": 6.9}, "mean_interband_ε2_from_800_to_2500_nm": 20}, "structure": {"cell": {"a": 4.124, "c": 10.385}, "sites": [["La", "2a", 0, 0, 0], ["Ir", "4d", 0, 0.5, 0.25], ["Si", "4e", 0, 0, 0.3703]], "relaxed_in": "r²SCAN", "starting_structure": "a measured one from the Crystallography Open Database"}, "ground_state": {"method": "r²SCAN", "program": "dft", "energy_above_hull_meV_per_atom": 0, "magnetic_order": "none"}, "notes_on_the_results": {"notes": ["The free electrons' plasma energy is 4.11 eV (3.3 across c and 5.4 along c). The plasmon is given for light polarised along c, where the crystal conducts best. That polarisation's ε₁ first rises through zero at 1.81 eV, but with an ε₂ of 6.7 that is too damped to count as a plasmon. The lowest zero that is sharp, or has little loss, is the plasmon at 15.22 eV.", "Up to 8 eV, the mean ε₂ of the transitions between bands has local peaks of 24 at 0.9 eV and 11 at 4.8 eV. For light polarised along c, the ε₂ of the transitions between bands is already over 1 at 0.3 eV, the lowest energy that is looked at, so no onset is given. A clear window, in which it stays under 1 just above the plasmon, is looked for only where the plasmon lies under 5 eV.", "At 633 nm, by axis, ε is 9.2 + 18i across c and 2.5 + 8.0i along c. Depending on the polarisation, it reflects 47% across c and 33% along c, a contrast of 13 points by the unrounded values.", "Between 0.5 and 5 eV, a small sphere of it in water absorbs with its most prominent peak at 1.72 eV, where its cross-section for each volume is 14 μm² per μm³ and ε is −2.3 + 6.6i for the polarisation that absorbs most. By 5 eV that cross-section has risen further, to 39. The sphere's plasmon needs ε₁ near −3.5 and a small ε₂.", "From 0.58 eV to 1.81 eV, ε₁ is negative for one polarisation and positive for another, and that is the widest of several such stretches. But to count as hyperbolic it has to be larger in size than ε₂ in both, and no such range is 0.05 eV wide. Within that stretch it comes nearest at 0.96 eV, where ε is 16 + 21i across c and −29 + 37i along c."]}, "run_times": {"this_property": ["r²SCAN single point with independent-particle optics (5 atoms, 864 k-points, 49 empty bands): 4.7 min on 4 vCPUs (AMD EPYC)."]}}